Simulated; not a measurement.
{"step": "Al(CH3CH(CH2)CH3)3* → Al(CH3CH(CH2)CH3)2* + CH3CH(CH2)CH3*", "abbreviations": {"CH3CH(CH2)CH3": "isobutyl, C4H9"}, "face": "NiAl(110)", "about": "Part of a network of reactions for the thermal atomic layer deposition of NiAl on itself. The slab was cut from the crystal at rev-vdW-DF2's lattice (a = 2.881 Å), and is 6.2 Å thick, with its lowest 50% of atoms held and Al and Ni outermost. In rev-vdW-DF2 it had the lowest surface energy of 8 endings of 5 low-index faces that aren't polar, each in its smallest cell, at chemical potentials midway between those of the film's equilibria with its two neighbouring solids. In rev-vdW-DF2's tests of this slab with Cl, CO and an adatom, a finer k-mesh than the energies' moved an energy of adsorption by up to 0.02 eV (1.2%), a wider cell (where the site was the same) by 0.01 eV (1.1%), and more held layers by 0.04 eV (2.9%), where the percentages are of those energies' mean size.", "method": "Plane-wave PAW DFT in our DFT code. rev-vdW-DF2 made the structures and vibrations, from starts that learned potentials proposed, and r²SCAN+rVV10, optB88-vdW and RPBE are single points on those structures. optB88-vdW is close kin to rev-vdW-DF2, so their agreement shows little, and RPBE has no dispersion, so it binds large fragments too weakly. A star marks what is adsorbed. Each fragment is alone in its cell on a clean face, where a film that grows is crowded and rough. Energies are electronic, with no zero-point energy unless they say so. The slab is Al56Ni56, with its lowest 56 atoms held, in a cell of 1.64 nm² by 25 Å, with a dipole correction. Its k-mesh is 2×2 shifted for structures and 3×3 for energies, which are extrapolated from a Gaussian smearing of 0.2 eV. Each energy had a search for lower electronic states. rev-vdW-DF2's also tested for a magnet, and the other methods have spin only where it found one. Wavenumbers are with the slab held still, so by the reduced mass the stretch of a bond to one of its atoms is too low, by up to about half where that atom is much the lighter. Reactants and products are each at their lowest found, and apart, from runs that aren't among those timed here. For a metal complex that any cycle doses, a whole silane, H2, O2, O3 and N2O, that is only among the forms in which it lands from the gas. Free molecules and solids were relaxed in rev-vdW-DF2 too, in cells and meshes of their own, and each method has one cutoff for them and the slab. Atoms count as bonded within 1.22 times the sum of their covalent radii plus 0.1 Å, and hollows of different stacking aren't told apart.", "search": "The learned potential PET-MAD began 18 scans and 40 guesses with the bonds half made, and refined the lowest, which it also tried at 24 other places. Another learned potential climbed from 32 copies of the lowest tops. DFT tried 3 of the lowest paths, and a lower one may exist. Moves between sites and conformers are taken to be faster than the step. One calculator jumped between all these structures, which is the likely cause of any warning on its trajectory's energy.", "known_errors": ["Against 15 barriers of small molecules on Ru, Rh, Ir and NiAl, derived from measurements (three are those of functionals that match molecular beams, one of them RPBE), the mean absolute error was 0.41 eV (46% of the mean size) in rev-vdW-DF2, 0.50 (55%) in r²SCAN+rVV10, 0.35 (39%) in optB88-vdW and 0.16 (18%) in RPBE. On average rev-vdW-DF2 put the 7 from the gas 0.56 eV (77%) too low, the 5 splittings on the surface 0.29 eV (31%) too low and the 3 recombinations 0.28 eV (22%) too high. In rev-vdW-DF2, 29 differences between them of over 0.2 eV (0.87 on average) were 58% off, and 86% had the right sign. So rev-vdW-DF2 missed our pass mark (0.2 eV and 25%, with differences under 50% off and 85% right in sign). RPBE met it. Trends between faces are barely tested. No measured case had a halogen, a precursor or a large ligand, or was on Mo or a silicide.", "In all 26 whole reactions that were checked against tabulated enthalpies (of metal halides, carbonyls and RuO₄), all four methods put the way from the gaseous precursor to the film too far uphill, by a mean 1.6 to 1.9 eV a molecule (47% to 57% of the mean size). Their spread doesn't show this error, and how it's shared among the steps is unknown.", "A random 162 steps were searched again on PET-MAD alone, about three times as hard and from another seed. In rev-vdW-DF2 its top was over 0.1 eV lower (about 14% of a typical barrier) in 24, and that much higher in 11. Only 10 of the lower ones were converged saddles that lead to the products, and those were at most 0.5 eV lower.", "As a test of the program alone, VASP made r²SCAN+rVV10 single points on the same structures for 1099 steps of smaller fragments without spin. Its barriers differed from our DFT code's by a mean 0.004 eV (0.6% of their mean size), and by at most 0.03."], "outcome": "The top is a saddle that was converged on DFT's forces, with a negative curvature along its mode. DFT relaxations from its two sides gave the structures before and after it. Those could stop at 0.05 eV/Å, so either may be a shelf and no true minimum.", "top_above_the_reactants_eV": {"rev-vdW-DF2": 0.08, "r²SCAN+rVV10": 0.05, "optB88-vdW": 0.13, "RPBE": 0.24, "range": "0.19 eV, 152% of their mean size (0.08 eV without RPBE)"}, "top_above_the_free_molecule_eV": {"rev-vdW-DF2": -1.17, "r²SCAN+rVV10": -1.33, "optB88-vdW": -1.23, "RPBE": 0.86, "range": "2.19 eV, 191% of their mean size (0.16 eV without RPBE)", "signs": "differ, but only by RPBE's"}, "reaction_energy_eV": {"rev-vdW-DF2": -0.3, "r²SCAN+rVV10": -0.39, "optB88-vdW": -0.25, "RPBE": -0.35, "range": "0.14 eV, 43% of their mean size (0.14 eV without RPBE)", "signs": "agree"}, "rates": {"about": "By transition-state theory, at kT/h over the highest in free energy of the top and the two sides, with no tunnelling, diffusion or count of equivalent paths. Where two fragments meet, a constant is per site, and is to be multiplied by both coverages. The adsorbate's atoms vibrate harmonically on a rigid slab, with imaginary modes and those under 50 cm⁻¹ raised to that, which understates the entropy of what is loosely bound.", "°C": [200, 300, 400], "forward": {"rev-vdW-DF2_zero_point_change_to_the_top_eV": -0.02, "rev-vdW-DF2_prefactor_over_the_top_at_300_°C_per_s": "2.3e+12", "log10_rate_constant_per_s": {"rev-vdW-DF2": [11.7, 11.8, 11.9], "r²SCAN+rVV10": [12.0, 12.1, 12.1], "optB88-vdW": [11.2, 11.4, 11.5], "RPBE": [10.0, 10.4, 10.7], "range": [2.0, 1.7, 1.4], "range_without_RPBE": [0.8, 0.7, 0.6]}}, "backward": {"rev-vdW-DF2_zero_point_change_to_the_top_eV": 0.02, "rev-vdW-DF2_prefactor_over_the_top_at_300_°C_per_s": "3.2e+11", "log10_rate_constant_per_s": {"rev-vdW-DF2": [7.2, 8.0, 8.5], "r²SCAN+rVV10": [6.7, 7.5, 8.1], "optB88-vdW": [7.2, 8.0, 8.5], "RPBE": [5.0, 6.1, 6.9], "range": [2.2, 1.9, 1.6], "range_without_RPBE": [0.5, 0.5, 0.4]}}, "from_the_gas": {"about": "Of an ideal gas that is trapped at every collision, and then either leaves or takes this step, on 15 sites a nm².", "collisions_per_site_and_s_at_10_Pa": [5700.0, 5200.0, 4800.0], "log10_chance_per_collision": {"rev-vdW-DF2": [0.0, 0.0, 0.0], "r²SCAN+rVV10": [0.0, 0.0, 0.0], "optB88-vdW": [0.0, 0.0, 0.0], "RPBE": [-15.7, -14.0, -12.8], "range": [15.7, 14.0, 12.8], "range_without_RPBE": [0.0, 0.0, 0.0]}}}, "in_rev-vdW-DF2": {"apart": {"Al(CH3CH(CH2)CH3)3*": "Al to 2 Al and 2 Ni; C to 1 Al", "Al(CH3CH(CH2)CH3)2*": "Al to 2 Al and 2 Ni", "CH3CH(CH2)CH3*": "C to 1 Al and 1 Ni"}, "along_the_path": {"before": {"eV_against_the_top_on_the_structures_mesh": -0.02, "parting_Al1–C28_Å": 2.45, "bonded": "Al to 2 Al and 2 Ni; C to 1 Ni"}, "top": {"eV_against_the_top_on_the_structures_mesh": 0.0, "parting_Al1–C28_Å": 2.82, "bonded": "Al to 2 Al and 2 Ni; C to 1 Ni"}, "after": {"eV_against_the_top_on_the_structures_mesh": -0.4, "parting_Al1–C28_Å": 5.31, "bonded": "Al to 2 Al and 2 Ni; C to 1 Al and 1 Ni"}}, "at_the_top": {"bonds_to_the_slab_Å": {"Al1–Ni(s)": [2.43, 2.79], "Al1–Al(s)": [3.02, 3.05], "C28–Ni(s)": [2.09]}, "own_bonds_Å": {"Al1–C2": 2.02, "C2–C5": 1.54, "C5–C7": 1.53, "C5–C11": 1.53, "Al1–C15": 2.02, "C15–C18": 1.54, "C18–C20": 1.53, "C18–C24": 1.53, "C28–C31": 1.55, "C31–C33": 1.53, "C31–C37": 1.52}, "bader_charge_e": 0.06, "bader_charges_e": {"Al1": 1.97, "C2": -0.65, "C5": 0.08, "C7": 0.03, "C11": 0.02, "C15": -0.66, "C18": 0.07, "C20": 0.02, "C24": 0.01, "C28": -0.3, "C31": 0.06, "C33": 0.02, "C37": 0.02}, "work_function_eV": {"clean": 4.87, "with_it": 4.49}, "d_band_centre_of_the_bonded_atoms_when_clean_eV": -1.54, "largest_move_of_a_slab_atom_Å": 0.4, "wavenumbers_cm-1": "29i 28 39 47 55 59 66 67 83 87 102 111 126 128 153 171 187 218 225 240 243 246 268 280 294 318 338 354 367 381 397 412 418 517 566 583 594 622 668 795 797 813 881 893 896 920 928 937 939 940 940 978 1003 1009 1037 1047 1064 1133 1140 1145 1153 1154 1171 1174 1178 1190 1265 1279 1285 1293 1295 1299 1342 1344 1345 1360 1362 1364 1372 1380 1386 1417 1425 1426 1430 1432 1435 1441 1444 1445 1447 1450 1452 2647 2753 2769 2787 2826 2873 2873 2904 2911 2912 2916 2920 2923 2930 2931 2964 2969 2975 2980 2983 2987 2989 2990 2991 2996 3000 3002", "structure_Å": "Al1 0.00 0.00 2.09; C2 1.41 -0.96 3.19; H3 1.44 -0.39 4.14; H4 2.36 -0.73 2.68; C5 1.36 -2.47 3.51; H6 0.91 -3.02 2.66; C7 0.51 -2.73 4.76; H8 -0.48 -2.27 4.69; H9 1.01 -2.31 5.65; H10 0.37 -3.81 4.93; C11 2.77 -3.04 3.70; H12 3.29 -2.53 4.52; H13 2.73 -4.12 3.94; H14 3.36 -2.92 2.78; C15 -1.08 1.32 3.17; H16 -2.11 1.42 2.81; H17 -1.15 0.87 4.18; C18 -0.46 2.72 3.31; H19 -0.40 3.16 2.28; C20 -1.37 3.67 4.10; H21 -2.37 3.73 3.65; H22 -0.95 4.69 4.14; H23 -1.49 3.31 5.14; C24 0.95 2.70 3.88; H25 1.65 2.11 3.25; H26 0.96 2.24 4.89; H27 1.37 3.71 3.97; C28 -1.85 -2.13 2.06; H29 -1.27 -1.56 2.83; H30 -1.32 -3.11 2.14; C31 -3.26 -2.31 2.66; H32 -3.96 -2.62 1.84; C33 -3.28 -3.46 3.68; H34 -4.30 -3.62 4.06; H35 -2.93 -4.40 3.22; H36 -2.62 -3.24 4.53; C37 -3.82 -1.04 3.28; H38 -3.21 -0.72 4.14; H39 -4.85 -1.18 3.62; H40 -3.82 -0.19 2.56; Al(s) -1.66 1.35 -0.03; Al(s) 0.76 -2.01 -0.07; Ni(s) 0.70 0.51 -0.18; Ni(s) -1.62 -1.23 0.19"}}, "notes": ["Whatever has over nine atoms other than H is in a wider cell than the rest. Each energy is taken against its own cell's clean slab.", "In RPBE the reactant lies above the free molecule at this structure, so that method's rates here mean little."], "run_times": ["a search for a fragment's poses with the learned potential PET-MAD (152 atoms): 2,747 s on 16 vCPUs (AMD EPYC).", "a search for a step's saddles with the learned potential PET-MAD (152 atoms): 1,728 s on 16 vCPUs (AMD EPYC).", "rev-vdW-DF2 search for a saddle and its ends in our DFT code, with the learned potential PET-MAD choosing the steps (152 atoms): 2,077 s on 16 vCPUs (AMD EPYC).", "rev-vdW-DF2 relaxation of a slab in our DFT code (112 atoms): 39 s on 16 vCPUs (AMD EPYC).", "rev-vdW-DF2 single point on a slab in our DFT code, with a search for lower electronic states, 3 runs (112 to 152 atoms): 30 to 575 s each on 16 vCPUs (AMD EPYC).", "r²SCAN+rVV10 single point on a slab in our DFT code, with a search for lower electronic states, 2 runs (112 to 152 atoms): 181 to 433 s each on 16 vCPUs (AMD EPYC).", "optB88-vdW single point on a slab in our DFT code, with a search for lower electronic states, 2 runs (112 to 152 atoms): 49 to 135 s each on 16 vCPUs (AMD EPYC).", "RPBE single point on a slab in our DFT code, with a search for lower electronic states, 2 runs (112 to 152 atoms): 39 to 92 s each on 16 vCPUs (AMD EPYC).", "searches for saddles and their ends with a learned potential, and not DFT (152 atoms): 16 s on one shared H100.", "rev-vdW-DF2 force constants of an adsorbate by finite differences in our DFT code, 7 runs (152 atoms): 1,035 to 1,758 s each on 16 vCPUs (AMD EPYC)."]}